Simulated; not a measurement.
{"material": "amorphous SiO₂/largely crystalline HfO₂ with an oxide layer of Dy, at 3.6×10¹⁴ cations/cm²", "family": "thinner and thicker dipole layers between amorphous silica and largely crystalline hafnia", "design": {"dopant": "Dy", "codopant": null, "share": 50, "cations": 4}, "added_cations_1e14_per_cm2": {"Dy": 3.63}, "method": "Learned potentials made this structure. NEP89 quenched the two films, and PET-MAD relaxed them, and then, with every mass set to 25 u, melted the middle of the stack at 5000 K, held it at 3200 K for 4.5 ps, cooled it to 1400 K in 9 ps and then to 100 K, and relaxed it. r²SCAN in our DFT code at 500 eV (PAW, Γ point, dipole correction) then relaxed it for up to 12 steps, towards 0.12 eV/Å. Atoms tagged 0 stayed where the potentials put them, and those tagged 2 moved as one body. The undoped stacks' and crystalline oxides' values were calculated beforehand in our DFT code, with the same PAW files. A threshold shift is the vacuum step of a blank, which is the same stack with a layer of HfO₂, less this stack's. The learned potential is poor for open 4f shells, so it melted Y in place of Dy, and only the DFT relaxation tells the two apart. There Dy is trivalent, with its 4f electrons held in the core, so their levels are left out of the gap. The blank's layer has as many cations as this one. What HSE06 adds to the blank is taken from a blank with eight. No cell was tested for whether bonds still join the silica to the hafnia.", "check_against_measurements": "At this dose the method failed its check. With La, Al and Y, mean shifts from the blank were 0.165 V off, where predicting no shift gives 0.166, though the three came out in the measured order. From the stack with no layer, which wasn't the check's zero, they were 0.05 V off. The measured values were interpolated or scaled from other doses, and the other elements and quantities are unchecked at this one. Measured with Dy alone, in other stacks: about −0.25 V from a 1 nm cap, of which an unknown share reached the interface (Van Elshocht et al., Journal of Vacuum Science and Technology B 27, 209, 2009).", "limits": "There is no silicon channel, gate metal or fixed charge, and the layer was put at the interface by hand. The potentials have no explicit long-range electrostatics. PET-MAD's energies favour large dipoles more than r²SCAN's do, so it probably exaggerates differences between layers. The slab's free faces can set its gap. The melt's height is fixed by an assumed volume for each oxide, which the added thickness mostly repeats.", "note": "This is one small glass. Its step scatters from glass to glass by 0.6 to 1.2 V, depending on the layer, so only the mean of many is a prediction. A state's shares are as our DFT code divides it among the atoms, and another division would give other shares.", "caution": "Some of these results are doubtful; see the notes after them.", "zero_of_the_shifts": "The blank only adds HfO₂ to HfO₂, which should shift nothing, yet its vacuum step lies 0.21 ± 0.05 V from that of the stack with no layer, for an unknown cause. So the zero of these shifts is unsure by about that much, and those from the blank were mostly more negative than the measured ones. This layer's mean shift is negative from the blank and positive from the stack with no layer, so the calculation doesn't show which way it moves a threshold.", "threshold_shift_of_all_cells_V": {"mean": -0.096, "standard_error": 0.072, "cells": 127, "mean_from_the_stack_with_no_layer": 0.116}, "r2SCAN": {"vacuum_step_hafnia_less_silica_eV": -1.708, "slab_gap_eV": 3.733, "highest_filled_state_shares": {"Si": 0.02, "O": 0.95, "Hf": 0.0, "Dy": 0.02}, "lowest_empty_state_shares": {"Si": 0.0, "O": 0.41, "Hf": 0.59, "Dy": 0.0}, "threshold_shift_V": 0.016, "largest_force_left_eV_per_angstrom": 0.105, "dopants": {"Dy": {"effective_coordination_number": 5.31, "oxygen_bond_angstrom": 2.262, "share_of_its_oxygens_on_Si": 0.55, "share_of_its_oxygens_on_Hf": 0.7}}, "Si_O_Si_bridges": 40, "oxygens_on_one_Si": 16, "O_O_bonds": 0}, "structure_from_the_learned_potentials": {"cell_angstrom": [10.5, 10.5, 28.0], "elements": "Si Si O O O Si O Si Si O O Si O O Si O O O O O O Si O O Si Si Si Si O O O Si O O O O Si O Si O O O O O Si O O O Si O O Si O Si O O Si O O O Si O Si O O O O O Si O Si O Hf O Hf O O O O O O O O O Hf Hf Hf Hf O O O O O O O Hf Hf Hf O O O O O Hf Hf O O O O Hf O Hf O O O Hf O Hf Hf O Hf O O Hf O O O O Hf Hf Hf O Hf O O O O O Hf O Hf O O O Dy O O O Dy Dy O O Dy O", "tags": "1101001110111000010010110100001001100010000000110111110001011111001110111111111111212121212221121122212222212222121221221212122121211121211112221111111111", "positions_angstrom": [[9.688, 6.664, 11.674], [5.701, 7.496, 9.502], [6.332, 1.3, 5.212], [6.308, 6.323, 12.85], [5.314, 8.679, 8.42], [4.929, 1.329, 6.066], [4.661, 1.9, 11.837], [8.266, 4.342, 10.54], [8.231, 1.014, 15.366], [9.841, 3.925, 6.939], [6.681, 4.457, 11.027], [7.109, 10.151, 12.904], [1.412, 3.308, 11.644], [1.359, 10.039, 5.459], [8.41, 9.022, 7.406], [3.289, 8.158, 5.639], [5.456, 6.79, 6.435], [0.77, 6.527, 11.785], [3.045, 9.826, 7.652], [9.927, 9.384, 6.977], [4.443, 6.584, 10.016], [8.284, 3.799, 7.401], [3.016, 2.407, 9.795], [7.511, 8.696, 13.489], [10.483, 0.13, 6.104], [1.94, 7.933, 15.873], [7.74, 1.018, 5.986], [6.879, 6.454, 7.13], [4.402, 2.863, 6.146], [0.426, 1.409, 6.974], [9.467, 0.012, 15.673], [3.821, 6.833, 6.418], [3.861, 0.31, 5.376], [5.297, 2.394, 14.6], [2.878, 2.321, 13.67], [8.003, 7.577, 6.801], [0.567, 2.962, 7.365], [3.082, 6.84, 7.896], [1.748, 3.416, 10.02], [7.867, 2.301, 6.973], [8.279, 9.181, 8.998], [9.19, 0.723, 5.233], [6.716, 6.516, 8.749], [3.444, 5.372, 5.792], [4.472, 10.071, 8.425], [1.948, 3.514, 6.791], [7.616, 0.802, 13.903], [4.218, 0.03, 9.954], [2.856, 9.693, 6.021], [8.998, 5.796, 10.482], [9.077, 3.412, 11.54], [3.399, 5.757, 9.071], [6.504, 8.174, 10.746], [4.438, 2.632, 13.277], [8.104, 3.951, 8.993], [0.556, 2.949, 8.983], [3.469, 4.04, 6.741], [9.142, 6.121, 13.115], [7.447, 10.14, 6.768], [5.498, 10.056, 12.781], [6.207, 4.769, 12.522], [2.261, 0.805, 11.663], [1.639, 1.975, 12.616], [1.191, 4.243, 14.486], [3.98, 4.497, 8.246], [5.157, 0.792, 7.599], [2.222, 5.004, 9.922], [7.775, 10.339, 11.407], [3.591, 1.244, 10.801], [7.414, 4.981, 6.705], [8.019, 8.966, 10.586], [9.231, 8.179, 11.266], [7.333, 7.107, 18.463], [0.568, 7.8, 16.872], [7.498, 1.834, 18.505], [5.368, 6.678, 17.842], [9.004, 0.381, 18.538], [7.445, 3.569, 17.438], [6.262, 5.411, 15.618], [7.158, 1.052, 16.612], [5.61, 2.371, 18.98], [8.951, 5.121, 15.58], [2.238, 9.643, 22.779], [3.536, 7.384, 12.595], [2.235, 2.958, 21.254], [1.995, 3.924, 16.238], [5.735, 8.207, 21.259], [9.585, 9.349, 17.372], [3.986, 6.804, 20.773], [6.023, 8.491, 19.236], [9.237, 9.639, 22.784], [7.485, 9.326, 20.967], [2.235, 1.582, 22.726], [8.013, 8.034, 16.838], [2.854, 2.006, 16.618], [3.988, 0.293, 22.351], [4.065, 8.323, 18.628], [9.385, 4.211, 17.209], [2.236, 6.833, 22.729], [0.486, 9.326, 20.964], [0.489, 6.805, 20.772], [3.966, 10.25, 18.284], [0.486, 4.076, 20.961], [5.736, 2.959, 21.254], [7.487, 0.292, 22.352], [2.234, 4.391, 22.78], [7.484, 6.806, 20.773], [9.007, 5.765, 18.458], [3.985, 1.555, 20.77], [7.486, 5.542, 22.352], [0.488, 1.554, 20.768], [9.236, 2.958, 21.253], [9.371, 8.148, 19.08], [5.737, 4.387, 22.783], [3.834, 4.515, 16.315], [3.986, 5.542, 22.355], [7.487, 1.554, 20.769], [5.258, 8.075, 12.967], [0.487, 5.542, 22.352], [9.236, 6.829, 22.727], [0.354, 1.547, 18.651], [3.986, 4.077, 20.966], [2.153, 7.84, 19.185], [9.236, 8.208, 21.258], [0.861, 10.445, 17.603], [3.989, 9.329, 20.962], [9.236, 1.578, 22.722], [1.765, 9.251, 15.022], [2.237, 8.209, 21.257], [3.809, 1.65, 18.4], [0.487, 0.293, 22.35], [3.293, 7.968, 16.831], [4.52, 6.366, 16.046], [8.652, 2.597, 15.292], [5.735, 9.636, 22.788], [2.387, 6.558, 15.119], [9.237, 4.389, 22.781], [2.145, 2.505, 19.145], [6.707, 3.516, 15.47], [9.26, 2.859, 19.091], [0.434, 6.72, 18.666], [5.737, 1.577, 22.721], [7.487, 4.077, 20.964], [5.733, 6.828, 22.729], [1.275, 0.744, 15.482], [5.357, 7.759, 14.898], [0.409, 1.651, 13.559], [0.93, 5.081, 17.61], [7.737, 6.87, 14.662], [9.571, 3.855, 13.576], [7.21, 4.003, 13.559], [4.634, 4.251, 12.856], [2.282, 5.756, 12.944], [0.307, 2.635, 16.906]]}, "structure_after_r2SCAN": {"cell_angstrom": [10.5, 10.5, 28.0], "elements": "Si Si O O O Si O Si Si O O Si O O Si O O O O O O Si O O Si Si Si Si O O O Si O O O O Si O Si O O O O O Si O O O Si O O Si O Si O O Si O O O Si O Si O O O O O Si O Si O Hf O Hf O O O O O O O O O Hf Hf Hf Hf O O O O O O O Hf Hf Hf O O O O O Hf Hf O O O O Hf O Hf O O O Hf O Hf Hf O Hf O O Hf O O O O Hf Hf Hf O Hf O O O O O Hf O Hf O O O Dy O O O Dy Dy O O Dy O", "tags": "1101001110111000010010110100001001100010000000110111110001011111001110111111111111212121212221121122212222212222121221221212122121211121211112221111111111", "positions_angstrom": [[9.448, 6.677, 11.752], [5.693, 7.49, 9.487], [6.332, 1.3, 5.212], [6.051, 6.346, 12.768], [5.314, 8.679, 8.42], [4.929, 1.329, 6.066], [4.536, 1.897, 11.907], [8.066, 4.372, 10.538], [7.829, 1.032, 15.326], [9.841, 3.925, 6.939], [6.456, 4.412, 10.964], [6.818, 10.131, 12.829], [1.306, 3.35, 11.615], [1.359, 10.039, 5.459], [8.41, 9.022, 7.406], [3.289, 8.158, 5.639], [5.456, 6.79, 6.435], [0.503, 6.349, 11.79], [3.045, 9.826, 7.652], [9.927, 9.384, 6.977], [4.438, 6.586, 10.015], [8.284, 3.799, 7.401], [2.996, 2.449, 9.824], [7.224, 8.705, 13.46], [10.483, 0.13, 6.104], [1.553, 8.048, 15.857], [7.74, 1.018, 5.986], [6.879, 6.454, 7.13], [4.402, 2.863, 6.146], [0.426, 1.409, 6.974], [9.096, 0.06, 15.637], [3.821, 6.833, 6.418], [3.861, 0.31, 5.376], [5.028, 2.524, 14.652], [2.653, 2.384, 13.649], [8.003, 7.577, 6.801], [0.567, 2.962, 7.365], [3.082, 6.84, 7.896], [1.721, 3.448, 10.016], [7.867, 2.301, 6.973], [8.279, 9.181, 8.998], [9.19, 0.723, 5.233], [6.716, 6.516, 8.749], [3.444, 5.372, 5.792], [4.472, 10.071, 8.425], [1.948, 3.514, 6.791], [7.175, 0.786, 13.89], [4.158, 0.06, 9.941], [2.856, 9.693, 6.021], [8.649, 5.887, 10.58], [8.901, 3.485, 11.558], [3.392, 5.759, 9.069], [6.473, 8.174, 10.724], [4.215, 2.687, 13.288], [8.104, 3.951, 8.993], [0.556, 2.949, 8.983], [3.469, 4.04, 6.741], [8.903, 6.186, 13.215], [7.447, 10.14, 6.768], [5.222, 9.999, 12.599], [5.958, 4.788, 12.442], [2.136, 0.837, 11.632], [1.46, 1.996, 12.565], [0.876, 4.266, 14.59], [3.98, 4.497, 8.246], [5.157, 0.792, 7.599], [2.192, 5.032, 9.905], [7.616, 10.355, 11.402], [3.511, 1.249, 10.815], [7.414, 4.981, 6.705], [7.953, 8.993, 10.586], [9.144, 8.232, 11.343], [6.931, 7.265, 18.47], [0.183, 7.902, 16.866], [7.085, 1.897, 18.502], [5.01, 6.836, 17.806], [8.615, 0.475, 18.559], [7.076, 3.608, 17.437], [5.838, 5.487, 15.558], [6.815, 1.077, 16.622], [5.207, 2.466, 18.996], [8.466, 5.076, 15.63], [1.814, 9.763, 22.803], [3.234, 7.311, 12.524], [1.812, 3.079, 21.278], [1.607, 4.009, 16.367], [5.312, 8.328, 21.283], [9.202, 9.463, 17.358], [3.562, 6.925, 20.797], [5.601, 8.623, 19.262], [8.814, 9.759, 22.808], [7.062, 9.447, 20.99], [1.812, 1.703, 22.75], [7.635, 8.128, 16.831], [2.454, 2.102, 16.645], [3.564, 0.414, 22.375], [3.651, 8.434, 18.628], [8.998, 4.329, 17.327], [1.813, 6.953, 22.753], [0.063, 9.446, 20.987], [0.066, 6.926, 20.796], [3.538, 10.366, 18.328], [0.062, 4.196, 20.985], [5.313, 3.08, 21.278], [7.064, 0.412, 22.376], [1.81, 4.512, 22.804], [7.061, 6.927, 20.797], [8.575, 5.904, 18.502], [3.562, 1.676, 20.794], [7.063, 5.663, 22.376], [0.065, 1.675, 20.792], [8.813, 3.079, 21.277], [8.966, 8.288, 19.095], [5.314, 4.508, 22.807], [3.394, 4.699, 16.503], [3.562, 5.663, 22.378], [7.064, 1.675, 20.793], [4.938, 8.04, 12.876], [0.064, 5.662, 22.375], [8.813, 6.95, 22.75], [-0.062, 1.637, 18.68], [3.563, 4.197, 20.99], [1.738, 7.969, 19.203], [8.813, 8.329, 21.282], [0.462, 10.558, 17.612], [3.566, 9.449, 20.986], [8.813, 1.699, 22.746], [1.396, 9.4, 15.053], [1.814, 8.329, 21.28], [3.402, 1.765, 18.434], [0.064, 0.414, 22.374], [2.901, 8.075, 16.83], [4.14, 6.483, 16.028], [8.32, 2.578, 15.21], [5.312, 9.757, 22.812], [2.012, 6.698, 15.072], [8.814, 4.51, 22.805], [1.731, 2.627, 19.161], [6.47, 3.649, 15.443], [8.837, 2.956, 19.123], [0.025, 6.871, 18.692], [5.314, 1.697, 22.745], [7.064, 4.197, 20.988], [5.31, 6.948, 22.753], [0.872, 0.884, 15.474], [4.997, 7.815, 14.815], [0.189, 1.705, 13.47], [0.496, 5.206, 17.688], [7.383, 6.918, 14.657], [9.304, 3.887, 13.605], [6.955, 4.07, 13.51], [4.386, 4.286, 12.797], [2.025, 5.68, 12.978], [-0.111, 2.743, 16.97]]}, "notes_on_the_results": {"known_limit": "Where our DFT code holds a lanthanide's 4f shell in the core, it uses pslibrary's PAW files with an added f projector. That projector was set by agreement with VASP, so a repeat in VASP isn't wholly independent. "}, "run_times": ["melt and quench of 2 cells with the learned potential PET-MAD, 64 runs (154 atoms): 2,453 to 8,651 s each on 4 vCPUs (AMD EPYC, Intel Xeon).", "r²SCAN relaxation in our DFT code, 128 runs (154 atoms): 119 to 1,497 s each on 16 vCPUs (AMD EPYC, Intel Xeon).", "HSE06 single point in our DFT code, 4 runs (154 atoms): 420 to 805 s each on 16 vCPUs (AMD EPYC, Intel Xeon)."]}